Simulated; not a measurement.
{"fragment": "Rh(CH2CHCH2)2", "formula": "RhC6H10", "face": "Rh(100)", "about": "Part of a network of reactions for the thermal atomic layer deposition of Rh on itself. The slab was cut from the crystal at rev-vdW-DF2's lattice (a = 3.811 Å), and is 7.6 Å thick, with its lowest 60% of atoms held. In rev-vdW-DF2 its surface energy is 14% above that of the lowest face that was tried, (111). In rev-vdW-DF2's tests of this slab with Cl, CO and an adatom, a finer k-mesh than the energies' moved an energy of adsorption by up to 0.01 eV (0.6%), a wider cell (where the site was the same) by 0.007 eV (0.4%), and more held layers by 0.02 eV (1.1%), where the percentages are of those energies' mean size.", "method": "Plane-wave PAW DFT. rev-vdW-DF2 made the structures and vibrations, from starts that learned potentials proposed, and r²SCAN+rVV10, optB88-vdW and RPBE are single points on those structures. optB88-vdW is close kin to rev-vdW-DF2, so their agreement shows little, and RPBE has no dispersion, so it binds large fragments too weakly. A star marks what is adsorbed. Each fragment is alone in its cell on a clean face, where a film that grows is crowded and rough. Energies are electronic, with no zero-point energy unless they say so. The slab is Rh80, with its lowest 48 atoms held, in a cell of 1.16 nm² by 25 Å, with a dipole correction. Its k-mesh is 2×2 shifted for structures and 3×3 for energies, which are extrapolated from a Gaussian smearing of 0.2 eV. Each energy had a search for lower electronic states. rev-vdW-DF2's also tested for a magnet, and the other methods have spin only where it found one. Free molecules and solids were relaxed in rev-vdW-DF2 too, in cells and meshes of their own, and each method has one cutoff for them and the slab. Atoms count as bonded within 1.22 times the sum of their covalent radii plus 0.1 Å, and hollows of different stacking aren't told apart. Wavenumbers are with the slab held still, so by the reduced mass the stretch of a bond to one of its atoms is too low, by up to about half where that atom is much the lighter.", "search": "The learned potential PET-MAD relaxed 112 starts, which were made by docking it at random sites. It then tried 96 changes to the lowest. Another learned potential relaxed 144 more starts. DFT relaxed 5 of the proposed structures.", "known_errors": ["Against 9 binding energies of H, O and small molecules on Ru, Rh and Ir, derived from measurements, the mean absolute error was 0.33 eV (29% of the mean size) in rev-vdW-DF2, 0.49 (43%) in r²SCAN+rVV10, 0.33 (29%) in optB88-vdW and 0.29 (25%) in RPBE. In rev-vdW-DF2, all of them were too strong. RPBE's error is mostly that of NH₃ and two alkanes, which it binds too weakly or not at all. In rev-vdW-DF2, 7 differences between them of over 0.2 eV (0.61 on average) were 25% off, and 100% had the right sign. So rev-vdW-DF2 missed our pass mark (0.2 eV and 25%, with differences under 50% off and 85% right in sign). Trends between faces are barely tested. No measured case had a halogen, a precursor or a large ligand, or was on Mo or a compound.", "In all 26 whole reactions that were checked against tabulated enthalpies (of metal halides, carbonyls and RuO₄), all four methods put the way from the gaseous precursor to the film too far uphill, by a mean 1.6 to 1.9 eV a molecule (47% to 57% of the mean size). Their spread doesn't show this error, and how it's shared among the steps is unknown.", "A random 75 early fragments were searched again, about three times as hard and from another seed. In rev-vdW-DF2 that found a state over 0.1 eV lower (3% of a mean formation energy) in 6 of them, by at most 0.8 eV. The larger ones among them had had about 50 to 65 starts on PET-MAD, where later ones have 112."], "first_starts_that_became_something_else_on_PET-MAD": {"Rh(CH2CHCH2)* + CH2CHCH2*": 11, "Rh(CH2CHCH2)(CH2CCH2)* + H*": 2, "Rh(CH2CHCH2)(CH2CHCH)* + H*": 2, "RhH(CH2CHCH2)(CH2CHCH)*": 2, "others": 3}, "formation_energy_eV": {"reaction": "Rh(solid) + 6 CH4(g) → Rh(CH2CHCH2)2* + 7 H2(g)", "rev-vdW-DF2": 3.99, "r²SCAN+rVV10": 4.12, "optB88-vdW": 4.05, "RPBE": 6.41, "range": "2.42 eV, 52% of their mean size (0.13 eV without RPBE)", "signs": "agree"}, "in_rev-vdW-DF2": {"bonded": "Rh to 4 Rh; C to 2 Rh (×2); H to 1 Rh; C to 1 Rh (×2)", "bonds_to_the_slab_Å": {"Rh1–Rh(s)": [2.59, 2.59, 2.6, 2.63], "C2–Rh(s)": [2.11, 2.48], "H4–Rh(s)": [1.95], "C10–Rh(s)": [2.11], "C13–Rh(s)": [2.18], "C15–Rh(s)": [2.19, 2.46]}, "own_bonds_Å": {"C2–H4": 1.15, "Rh1–C5": 2.19, "C2–C5": 1.47, "Rh1–C7": 2.13, "C5–C7": 1.42, "Rh1–C10": 2.4, "Rh1–H12": 1.92, "C10–H12": 1.15, "C10–C13": 1.47, "C13–C15": 1.44}, "bader_charge_e": -0.26, "bader_charges_e": {"Rh1": 0.17, "C2": -0.15, "C5": -0.06, "C7": -0.12, "C10": -0.16, "C13": -0.06, "C15": -0.17}, "work_function_eV": {"clean": 5.37, "with_it": 4.33}, "d_band_centre_of_the_bonded_atoms_when_clean_eV": -1.7, "largest_move_of_a_slab_atom_Å": 0.16, "wavenumbers_cm-1": "57 97 108 116 138 145 151 170 185 317 363 374 386 416 419 461 472 632 642 707 709 822 874 900 901 925 943 959 965 1110 1114 1149 1155 1203 1220 1274 1289 1342 1383 1390 1459 2444 2447 2674 2940 2947 3005 3013 3025 3065 3088", "poses_and_their_eV_above_it_on_the_structures_mesh": [["Rh to 4 Rh; C to 2 Rh (×2); H to 1 Rh; C to 1 Rh (×2)", 0.0], ["Rh to 4 Rh; C to 2 Rh; C to 1 Rh (×4)", 0.02], ["Rh to 4 Rh; C to 1 Rh (×5)", 0.05], ["Rh to 4 Rh; C to 1 Rh (×5); C to 2 Rh; H to 1 Rh", 0.11]], "structure_Å": "Rh1 0.00 0.00 1.79; C2 -2.51 -1.65 1.93; H3 -2.28 -2.68 2.26; H4 -3.65 -1.54 1.94; C5 -1.89 -0.59 2.73; H6 -2.45 0.34 2.82; C7 -0.79 -0.80 3.60; H8 -0.39 -1.81 3.74; H9 -0.63 -0.12 4.44; C10 1.79 1.56 2.14; H11 1.43 2.57 2.41; H12 1.35 0.81 2.89; C13 3.25 1.42 2.14; H14 3.66 0.51 2.59; C15 4.15 2.52 1.94; H16 5.15 2.47 2.37; H17 3.68 3.54 2.03; Rh(s) -1.41 -1.40 0.14; Rh(s) -1.36 1.38 0.02; Rh(s) 1.32 -1.37 0.04; Rh(s) 1.37 1.40 0.09; Rh(s) -4.10 -1.35 0.05; Rh(s) 4.05 1.33 0.11; Rh(s) 4.05 4.09 0.05"}, "run_times": ["a search for a fragment's poses with the learned potential PET-MAD (97 atoms): 824 s on 16 vCPUs (Intel Xeon).", "relaxations with a learned potential, and not DFT (97 atoms): 35 s on one shared H100.", "rev-vdW-DF2 relaxation of a slab, 6 runs (80 to 97 atoms): 67 to 418 s each on 16 vCPUs (AMD EPYC, Intel Xeon).", "rev-vdW-DF2 single point on a slab, with a search for lower electronic states, 4 runs (80 to 97 atoms): 36 to 1,264 s each on 16 vCPUs (AMD EPYC, Intel Xeon).", "r²SCAN+rVV10 single point on a slab, with a search for lower electronic states, 2 runs (80 to 97 atoms): 157 to 266 s each on 16 vCPUs (AMD EPYC).", "optB88-vdW single point on a slab, with a search for lower electronic states, 2 runs (80 to 97 atoms): 129 to 134 s each on 16 vCPUs (Intel Xeon).", "RPBE single point on a slab, with a search for lower electronic states, 2 runs (80 to 97 atoms): 117 to 153 s each on 16 vCPUs (Intel Xeon).", "rev-vdW-DF2 force constants of an adsorbate by finite differences in the DFT code, 3 runs (97 atoms): 1,072 to 1,322 s each on 16 vCPUs (AMD EPYC, Intel Xeon)."]}